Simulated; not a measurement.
{"formula": "Ag3Mg4F12", "space_group": "Im-3", "property": "orbital make-up of the electronic states", "method": {"name": "r²SCAN, with Löwdin's projections of the states", "program": "our DFT code", "known_error": "In our tests on 61 crystals, our DFT code and VASP agreed within 0.05 eV on a centre and 1 point on a share nine times in ten, but another choice of orbitals often changes a share by 10 to 60% of itself, and typically moves a centre by 0.1 eV, or by 0.3 for an early metal's d and 0.7 for a metal's p."}, "notes": ["Our DFT code projects the states on free atoms' orbitals, made orthogonal by Löwdin's method, and our own script averages over energy, so counts and shares are approximate.", "A shell's centre is the mean energy of the middle 80% of its filled states, over all its element's atoms, and its marks are the means around their 10% and 90% points. Its count includes its share of the bonds, so a formally empty shell has one too.", "What a shell has below the lowest energy that is counted, as in the 2s bands of N, O and F, is left out, so its count can be short.", "Energies are from the Fermi level, and states are counted down to −12 eV. A shell may have gaps between its marks, so its centre is a mean and needn't be a level. Weight in a distant band can pull a mark far out, and the centre too.", "Densities of states are of both spins, and are converged to about 5%, except beside narrow peaks and in dips. Those at the Fermi level are averaged over about 0.1 eV, so beside a steep edge they take in its tail.", "The rest of the states lies in shells that aren't named, such as most elements' outer s, or in no orbital, as between the atoms. Most metals' empty p shells aren't projected on, so their neighbours' counts and shares take in part of that weight.", "The remaining notes are on the crystal's structure and ground state.", "Without a U, r²SCAN can turn an insulating oxide or halide with moments into a metal.", "r²SCAN can give a metal moments that are too large, or that the real one lacks, and can choose the wrong order."], "caution": "The crystal's structure or ground state is in some doubt; see the notes after the results.", "structure": {"cell": {"a": 7.762}, "sites": [["Ag", "6b", 0, 0.5, 0.5], ["Mg", "8c", 0.25, 0.25, 0.25], ["F", "24g", 0, 0.2131, 0.2924]], "relaxed_in": "r²SCAN", "starting_structure": "a calculated one from the Alexandria database"}, "values": {"filled_shells": {"Ag 4d": {"electrons_per_atom": 9.7, "centre_eV": -1.62, "lower_mark_eV": -4.0, "upper_mark_eV": -0.6}, "F 2p": {"electrons_per_atom": 5.8, "centre_eV": -3.83, "lower_mark_eV": -5.2, "upper_mark_eV": -2.3}}, "states_at_the_fermi_level_per_eV_per_atom": 0.8, "mean_states_per_eV_per_atom_in_ranges_from_the_fermi_level": {"−1.5 to 0 eV": 0.68, "−0.3 to 0 eV": 0.35, "0 to 0.3 eV": 0.18, "0 to 1.5 eV": 0.035}, "shares_at_the_fermi_level_percent": {"Ag 4d": 71, "F 2p": 28, "the rest": 1}, "states_at_the_fermi_level_per_eV_per_atom_of_its_element": {"Ag 4d": 3.58, "F 2p": 0.36}}, "ground_state": {"method": "r²SCAN", "program": "our DFT code", "energy_above_hull_meV_per_atom": 22, "magnetic_order": "ferromagnetic", "kind_of_order_is_decided_in_this_method": false}, "notes_on_the_results": {"notes": ["Within 1.5 eV of the Fermi level the density of states, per eV and atom and averaged over about 0.1 eV, is highest (2.04) at the lower end of that range. Within 1.5 eV of the Fermi level it is lowest (0.000) at the upper end of that range.", "The remaining notes are on the crystal's structure and ground state.", "The magnetic order is undecided, since the lowest states are too close to rank with confidence."]}, "run_times": {"this_property": ["Our DFT code, r²SCAN single point with density of states (19 atoms, 7×7×7 k-mesh, 12×12×12 k-mesh for the density of states, spin-polarised): 38 s on 16 vCPUs (AMD EPYC)."]}}